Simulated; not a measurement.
{"material": "amorphous Fe₈₄Sn₁₆", "nominal_atomic_percent": {"Fe": 84.0, "Sn": 16.0}, "how_its_cells_were_made": "The learned potential PET-OMat-S 1.0 cooled 4 melts of about 100 atoms (starting temperature 1300 to 1600 K) at 11 to 37 K/ps, with its pressure corrected to DFT's, to 45% of their starting temperature, and then to 300 K in a few ps. VASP, in r²SCAN at one k-point, with collinear spin from a ferromagnetic start, then relaxed each glass's atoms and volume at 0 K. So fast a quench leaves more disorder than a real glass has, and the composition may really crystallise or unmix.", "cell": "Number 1 of 4. One cell's values scatter about the glass's.", "atoms_in_the_cell": {"Fe": 84, "Sn": 16}, "structure": {"method": "A learned potential's quench, relaxed in r²SCAN by VASP.", "cubic_cell_side_angstrom": 11.12, "positions_angstrom": {"Fe": [[3.62, 2.2, 8.74], [5.86, 8.99, 0.07], [0.33, 10.41, 2.1], [8.63, 4.85, 4.64], [0.18, 8.35, 3.64], [9.76, 8.49, 1.8], [0.49, 6.12, 2.67], [2.05, 3.97, 2.39], [3.81, 9.73, 5.36], [5.79, 2.63, 10.69], [4.66, 10.12, 1.98], [10.72, 3.53, 9.22], [1.73, 10.27, 6.81], [8.95, 0.22, 5.93], [2.57, 1.59, 6.39], [8.52, 6.52, 6.68], [6.23, 10.2, 8.91], [0.2, 0.9, 6.09], [4.92, 2.2, 6.41], [4.28, 8.72, 9.44], [1.26, 2.2, 4.22], [5.44, 8.95, 6.98], [5.24, 6.61, 7.66], [6.83, 1.79, 1.85], [9.4, 7.47, 9.04], [3.28, 6.17, 8.91], [7.44, 5.59, 8.72], [9.79, 1.96, 7.64], [3.16, 8.31, 7.38], [1.27, 8.11, 1.45], [6.44, 7.34, 5.57], [9.32, 10.02, 3.71], [10.9, 4.44, 0.86], [8.12, 0.44, 8.34], [10.62, 9.39, 5.75], [7.42, 2.25, 6.61], [6.79, 7.91, 8.99], [2.8, 6.59, 3.03], [5.28, 6.49, 10.27], [7.28, 0.7, 10.73], [2.17, 5.85, 0.64], [7.91, 2.96, 9.18], [8.41, 9.66, 10.09], [6.77, 4.7, 10.9], [8.86, 2.93, 2.85], [4.62, 5.03, 3.9], [9.43, 2.6, 5.2], [3.66, 4.31, 6.51], [3.96, 6.75, 5.55], [0.87, 5.64, 9.7], [3.8, 7.88, 0.93], [9.25, 0.74, 1.59], [7.79, 0.86, 3.96], [1.11, 0.6, 11.03], [2.14, 10.2, 9.2], [10.52, 10.59, 8.02], [10.88, 6.17, 5.24], [4.7, 5.76, 1.46], [1.99, 4.99, 4.61], [4.01, 10.97, 7.72], [10.88, 4.0, 3.6], [2.69, 9.11, 3.12], [5.33, 4.06, 8.6], [10.39, 1.0, 3.72], [10.51, 5.7, 7.81], [5.93, 1.47, 8.55], [3.96, 4.44, 10.59], [8.55, 3.1, 0.47], [0.08, 2.19, 1.67], [9.28, 5.1, 10.18], [10.7, 6.82, 0.22], [8.89, 4.15, 7.18], [3.55, 2.89, 4.35], [1.19, 1.41, 8.47], [6.85, 9.61, 4.63], [1.27, 10.58, 4.46], [6.37, 0.04, 6.49], [2.2, 4.05, 8.41], [2.61, 9.94, 0.54], [6.48, 2.92, 4.23], [1.82, 7.99, 5.28], [2.09, 7.83, 10.23], [1.86, 5.95, 6.86], [9.35, 5.74, 2.16]], "Sn": [[0.61, 8.04, 7.87], [8.21, 9.14, 7.16], [8.71, 7.5, 4.11], [5.12, 0.63, 4.15], [5.19, 7.8, 3.28], [11.01, 9.43, 10.65], [6.97, 4.8, 2.44], [4.54, 3.11, 1.82], [7.39, 10.09, 1.85], [1.78, 3.1, 10.83], [9.87, 1.19, 10.17], [4.46, 0.27, 10.55], [2.52, 0.81, 2.38], [6.35, 4.74, 6.15], [7.89, 7.14, 0.22], [0.51, 3.61, 6.43]]}}, "density": {"method": "The volume that VASP's r²SCAN gave after the learned potential's quench.", "known_error": "Against 31 measured amorphous metals it was 3% high on average, and its root-mean-square error in a change was 9%.", "g_per_cm3": 7.96}}